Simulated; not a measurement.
{"formula": "SrAg2Al10", "space_group": "Fmmm", "property": "relaxed structure and formation energy", "method": {"name": "r²SCAN", "program": "dft", "known_error": "On alloys and other crystals with few anions or none in our tests, it missed measured formation enthalpies by 0.05 eV per atom and volumes by 1.5% on average. Its competing phases and elements may have used any of our builds. Put on one zero, their energies agreed within 0.13 meV per atom in nine of ten, but about one magnetic run in fifty ended in another state."}, "notes": ["A learned potential took the relaxation's first steps, and DFT finished it. No distortion of lower symmetry was looked for, except any that an order of spins or orbitals brings, so the crystal may be unstable against one.", "The hull is built from a list of measured and predicted phases of these elements, in the same method. Most of those were relaxed by a learned potential and then loosely by DFT, which in a few left the potential's cell as it was.", "In our tests the cohesive energies of 22 transition metals missed by 0.4 eV per atom on average, and a compound carries its elements' errors in proportion.", "The states at the Fermi level are averaged over about 0.1 eV.", "A label such as Al1 counts that element's sites, in the structure's order.", "The formation energy is relative to fcc Sr (ferromagnetic in r²SCAN, unlike the real metal; the moments lower that metal by about 8 meV per Sr atom), fcc Ag and fcc Al.", "Our list of phases has no other structure of this formula, so none was compared."], "values": {"formation_energy_eV_per_atom": -0.076, "energy_above_hull_meV_per_atom": 63, "cohesive_energy_eV_per_atom": 3.42, "band_gap_eV": 0.0, "states_at_fermi_level_per_eV_per_atom": 0.34, "unenhanced_sommerfeld_coefficient_mJ_per_K2_per_mol_of_atoms": 0.81, "density_g_per_cm3": 4.03, "volume_Å3_per_atom": 18.16, "magnetic_order": "none", "dimensions_of_bonding": 3, "is_polar": false, "nearest_neighbours_Å": {"Al–Al": 2.67, "Ag–Ag": 2.7, "Ag–Al": 2.71, "Sr–Al": 3.34}, "neighbours": {"Sr": "16 Al (4 at 3.34, 8 at 3.44 and 4 at 3.51 Å) and 4 Ag at 3.64 Å", "Ag": "2 Ag at 2.70 Å, 8 Al (4 at 2.71 and 4 at 2.87 Å) and 2 Sr at 3.64 Å [icosahedron]", "Al1": "10 Al (2 at 2.70, 4 at 2.71 and 4 at 2.89 Å) and 2 Sr at 3.51 Å [icosahedron]", "Al2": "2 Ag at 2.71 Å, 8 Al at 2.71 to 3.09 Å and 2 Sr at 3.44 Å [distorted icosahedron]", "Al3": "11 Al at 2.67 to 3.34 Å, 2 Ag at 2.87 Å and 1 Sr at 3.34 Å"}, "lowest_mixture_of_other_formulas": [{"formula": "Al", "share_of_atoms": 0.538}, {"formula": "SrAg2Al3", "space_group": "P6/mmm", "share_of_atoms": 0.462, "formation_energy_eV_per_atom": -0.302, "structure_is_from": "Alexandria"}], "energy_above_that_mixture_meV_per_atom": 63}, "structure": {"cell": {"a": 5.392, "b": 12.957, "c": 13.516}, "sites": [["Sr", "4a", 0, 0, 0], ["Ag", "8d", 0.25, 0, 0.25], ["Al", "8e", 0.25, 0.25, 0], ["Al", "16m", 0, 0.1131, 0.3858], ["Al", "16m", 0, 0.1803, 0.177]], "relaxed_in": "r²SCAN", "before_relaxation": {"source": "a calculated one from the Alexandria database", "space_group": "Fmmm", "cell": {"a": 5.514, "b": 12.885, "c": 13.642}, "sites": [["Sr", "4a", 0, 0, 0], ["Ag", "8d", 0.25, 0, 0.25], ["Al", "8e", 0.25, 0.25, 0], ["Al", "16m", 0, 0.1124, 0.3873], ["Al", "16m", 0, 0.1801, 0.1763]]}}, "notes_on_the_results": {"notes": ["No moments survive from a start with parallel spins."]}, "run_times": {"relaxation_and_ground_state": ["The learned potential PET-MAD, first guess at the structure, which DFT may not use (13 atoms): 17 s on 4 vCPUs (AMD EPYC).", "r²SCAN single point, 2 runs (13 atoms): 8 s (160 k-points, light settings) and 12 s (45 k-points, spin-polarised) on 4 vCPUs (AMD EPYC).", "r²SCAN single point, 2 runs (13 atoms): 6 s (160 k-points, spin-polarised, light settings) and 9 s (384 k-points) on 16 vCPUs (AMD EPYC).", "r²SCAN relaxation, 2 runs (13 atoms): 12 s (160 k-points, 7 steps) and 13 s (384 k-points, 4 steps) on 16 vCPUs (AMD EPYC).", "r²SCAN single point with band energies (13 atoms, 180 k-points, bands at 160 k-points): 14 s on 16 vCPUs (AMD EPYC).", "Together these used 17 vCPU-minutes."]}}